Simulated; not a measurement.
{"formula": "Pt2AgSn", "space_group": "Fm-3m", "property": "orbital make-up of the electronic states", "method": {"name": "r²SCAN, with Löwdin's projections of the states", "program": "our DFT code", "known_error": "In our tests on 61 crystals, our DFT code and VASP agreed within 0.05 eV on a centre and 1 point on a share nine times in ten, but another choice of orbitals often changes a share by 10 to 60% of itself, and typically moves a centre by 0.1 eV, or by 0.3 for an early metal's d and 0.7 for a metal's p."}, "notes": ["Our DFT code projects the states on free atoms' orbitals, made orthogonal by Löwdin's method, and our own script averages over energy, so counts and shares are approximate.", "A shell's centre is the mean energy of the middle 80% of its filled states, over all its element's atoms, and its marks are the means around their 10% and 90% points. Its count includes its share of the bonds, so a formally empty shell has one too.", "Energies are from the Fermi level, and states are counted down to −12 eV, or −17 for Sn 5s and Sn 5p. A shell may have gaps between its marks, so its centre is a mean and needn't be a level. Weight in a distant band can pull a mark far out, and the centre too.", "Densities of states are of both spins, and are converged to about 5%, except beside narrow peaks and in dips. Those at the Fermi level are averaged over about 0.1 eV, so beside a steep edge they take in its tail.", "The rest of the states lies in shells that aren't named, such as most elements' outer s, or in no orbital, as between the atoms. Most metals' empty p shells aren't projected on, so their neighbours' counts and shares take in part of that weight.", "These states are calculated without spin–orbit coupling, which would split Pt 5d and Sn 5p."], "structure": {"cell": {"a": 6.47}, "sites": [["Pt", "8c", 0.25, 0.25, 0.25], ["Ag", "4a", 0, 0, 0], ["Sn", "4b", 0.5, 0.5, 0.5]], "relaxed_in": "r²SCAN", "starting_structure": "a calculated one from the Alexandria database"}, "values": {"filled_shells": {"Pt 5d": {"electrons_per_atom": 9.2, "centre_eV": -3.22, "lower_mark_eV": -5.7, "upper_mark_eV": -1.4}, "Ag 4d": {"electrons_per_atom": 9.8, "centre_eV": -4.93, "lower_mark_eV": -6.2, "upper_mark_eV": -2.7}, "Sn 5s": {"electrons_per_atom": 1.4, "centre_eV": -8.68, "lower_mark_eV": -10.3, "upper_mark_eV": -3.2}, "Sn 5p": {"electrons_per_atom": 2.8, "centre_eV": -4.61, "lower_mark_eV": -7.0, "upper_mark_eV": -0.9}}, "states_at_the_fermi_level_per_eV_per_atom": 0.37, "mean_states_per_eV_per_atom_in_ranges_from_the_fermi_level": {"−1.5 to 0 eV": 0.42, "−0.3 to 0 eV": 0.41, "0 to 0.3 eV": 0.36, "0 to 1.5 eV": 0.34}, "shares_at_the_fermi_level_percent": {"Pt 5d": 45, "Sn 5p": 25, "Sn 5s": 6, "Ag 4d": 5, "the rest": 20}, "states_at_the_fermi_level_per_eV_per_atom_of_its_element": {"Pt 5d": 0.33, "Ag 4d": 0.07, "Sn 5s": 0.085, "Sn 5p": 0.37}}, "ground_state": {"method": "r²SCAN", "program": "our DFT code", "energy_above_hull_meV_per_atom": 116, "magnetic_order": "none"}, "notes_on_the_results": {"notes": ["Within 1.5 eV of the Fermi level the density of states, per eV and atom and averaged over about 0.1 eV, is highest (0.67) at the lower end of that range. Within 1.5 eV of the Fermi level it is lowest (0.18) at −1.00 eV."]}, "run_times": {"this_property": ["Our DFT code, r²SCAN single point with density of states (4 atoms, 10×10×10 k-mesh, 18×18×18 k-mesh for the density of states): 23 s on 4 vCPUs (Intel Xeon)."]}}